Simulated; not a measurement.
{"formula": "La2ZnFeO6", "space_group": "R-3", "property": "magnetic moments under pressure", "method": {"name": "r²SCAN+U (U = 2.5 eV on Fe), from cells of slightly less and more volume with the shape and atoms relaxed, at 0 K", "program": "dft", "known_error": "In our tests of r²SCAN on three strongly magnetic metals, the net moment's fall with pressure was within 12% of the measured one in two of them, but three times too small in YFe₂, and in 29 crystals whose d ln m/d ln V was 1 or more, another meta-GGA found no magnetic order in half, and typically differed by a factor of two in the rest."}, "notes": ["The remaining notes are on the crystal's structure and ground state.", "r²SCAN+U can choose the wrong magnetic order, or give one to a crystal that really has none."], "caution": "Some of these results are doubtful; see the notes after them.", "structure": {"cell": {"a": 5.579, "c": 13.341}, "sites": [["La", "6c", 0, 0, 0.2502], ["Zn", "3a", 0, 0, 0], ["Fe", "3b", 0, 0, 0.5], ["O", "18f", 0.0097, 0.4394, 0.2489]], "relaxed_in": "r²SCAN+U (U = 2.5 eV on Fe)", "starting_structure": "a calculated one from the Materials Project"}, "values": {"log_moment_slope_with_log_volume": 0.19, "hydrostatic_bulk_modulus_GPa": 167}, "ground_state": {"method": "r²SCAN+U", "program": "dft", "energy_above_hull_meV_per_atom": 24, "magnetic_order": "ferromagnetic"}, "notes_on_the_results": {"notes": ["With 2% less and more volume (steps of 0.02 in ln V), and the shape and atoms relaxed, in the same magnetic order, the pressure changes by +3.51 and −3.19 GPa, which is a bulk modulus of 167 GPa. Each 1% of volume changes a by 0.32% and c by 0.35%.", "The integral of the spin density's size, which is 0.45 μB per atom, changes by −0.38% when squeezed and by +0.38% when stretched, so d ln m/d ln V is 0.19. The net moment doesn't change.", "Its elastic constants didn't settle whether the structure is mechanically stable, and these results are for it with its symmetry kept.", "The remaining notes are on the crystal's structure and ground state.", "The Fe ions lie on a symmetry axis and, by a rough count from the net moment, may have their d level partly filled, and no run started from a Jahn–Teller distortion that alternates from ion to ion. So r²SCAN+U could have missed a gap that needs such a distortion, or an order of the orbitals or charges.", "The crystal comes out as a metal with its U, which suits insulators: a U favours moments, and an order of charges or orbitals that would open a gap can be missed."]}, "run_times": {"this_property": ["r²SCAN+U relaxation in a fixed cell, 5 runs (10 atoms, 9×9×9 k-mesh, spin-polarised): from 16 s (2 steps) to 32 s (4 steps) on 16 vCPUs (AMD EPYC), summing to 2.1 min."]}}